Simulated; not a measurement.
{"formula": "Ca3Ga4O9", "space_group": "Cmm2", "property": "band gap under pressure", "method": {"name": "r²SCAN, from cells of slightly less and more volume with the shape and atoms relaxed, at 0 K", "program": "dft", "known_error": "In our tests of r²SCAN on nine mostly stiff crystals without moments, the gap's dE/d ln V was on average 1.0 eV from the measured one and its dE/dP 7 meV per GPa, though a soft crystal's error per GPa can be many times that."}, "notes": ["The remaining notes are on the crystal's structure and ground state.", "The gap in r²SCAN is typically 20 to 30% too narrow, by our tests."], "values": {"gap_slope_with_pressure_meV_per_GPa": 29.5, "gap_slope_with_log_volume_eV": -3.05, "least_direct_gap_slope_with_log_volume_eV": -3.05, "hydrostatic_bulk_modulus_GPa": 103}, "structure": {"cell": {"a": 14.346, "b": 16.776, "c": 5.309}, "sites": [["Ca", "2a", 0, 0, 0], ["Ca", "4d", 0.2401, 0, 0.0519], ["Ca", "4e", 0, 0.4022, 0.0957], ["Ca", "8f", 0.1295, 0.2097, 0.0381], ["Ga", "4d", 0.3878, 0, 0.6121], ["Ga", "4e", 0, 0.2624, 0.532], ["Ga", "8f", 0.1088, 0.0941, 0.5148], ["Ga", "8f", 0.2005, 0.3346, 0.5649], ["O", "2b", 0, 0.5, 0.7802], ["O", "4c", 0.25, 0.25, 0.761], ["O", "4d", 0.1021, 0, 0.343], ["O", "4d", 0.3914, 0, 0.2728], ["O", "4e", 0, 0.1543, 0.4038], ["O", "4e", 0, 0.2718, 0.869], ["O", "8f", 0.1006, 0.3048, 0.3645], ["O", "8f", 0.1133, 0.0899, 0.8505], ["O", "8f", 0.1697, 0.4149, 0.7782], ["O", "8f", 0.207, 0.1393, 0.3412]], "relaxed_in": "r²SCAN", "starting_structure": "a measured one from the Crystallography Open Database"}, "ground_state": {"method": "r²SCAN", "program": "dft", "energy_above_hull_meV_per_atom": 0, "band_gap_eV": 3.37, "magnetic_order": "none"}, "notes_on_the_results": {"notes": ["With 2% less and more volume (steps of 0.02 in ln V), and the shape and atoms relaxed, the pressure changes by +2.16 and −1.98 GPa, which is a bulk modulus of 103 GPa. Each 1% of volume changes a by 0.28%, b by 0.37% and c by 0.34%.", "The r²SCAN gap changes by +61 meV when squeezed and by −61 meV when stretched, so dE/d ln V is −3.05 eV and dE/dP is 29.5 meV per GPa.", "The gap stays direct, so the least direct gap has nearly the same slope."]}, "run_times": {"this_property": ["r²SCAN relaxation in a fixed cell, 6 runs (48 atoms, 72 k-points): from 60 s (2 steps) to 1.7 min (5 steps) on 16 vCPUs (AMD EPYC), summing to 8.4 min.", "r²SCAN single point with band energies, 3 runs (48 atoms, bands at 31 k-points): from 36 s (24 k-points) to 39 s (16 k-points) on 16 vCPUs (AMD EPYC), summing to 1.9 min.", "Together these used 2.7 vCPU-hours."]}}